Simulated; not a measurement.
{"material": "C2/m CuAl(001) on P6₃/mmc ScTe(10-13)", "family": "joints between two conductors", "design": {"substrate": "ScTe", "film": "CuAl", "fit": 1}, "method": "One abrupt interface between two stoichiometric slabs in vacuum, at 0 K, with the film strained to the substrate. Indices are on the axes of each space group's standard setting. Each crystal was relaxed beforehand in r²SCAN+rVV10 in VASP. The learned potential PET-MAD ranked its faces and endings, and with D3 chose the arrangement, and but for magnetic metals and some other magnets set the film's thinning and inner displacements and each slab's far face, which DFT holds as they are. r²SCAN+rVV10 in our DFT code (PAW, 480 eV, dipole correction) relaxed up to 6 Å on each side of the interface, and the same atoms of each slab alone, for up to three pairs of endings. The values are those of the pair with the highest work of separation less the cost of its two cuts, which is the potential's less what the bare slabs gain in DFT.", "check_against_measurements": {"summary": "The works were compared with published values for 30 pairs. The 6 pairs of solid elements, whose values rest on estimated surface energies, were 0.27 J/m² off (root mean square), but the 24 of a metal on a carbide, nitride or boride, mostly measured as liquid drops and then raised by 28% (the median by which the solid metals' calculated surface energies exceed their liquids' measured surface tensions), were 1.3 J/m² too high on average, and their differences hardly beat predicting none (1.15 against 1.26 J/m²). The work functions of 41 faces, nearly all of elements, were 0.31 eV off, and 0.11 eV too low on average. Works between other compounds, and the distance, are unchecked. About a fifth of the library was added after this comparison: most of its magnets, ordered alloys and semimetals, every crystal of over 24 atoms, and those with Pr, Nd or a noble gas.", "properties": {"work of separation": {"bar": "missed, with an error in a change of 1.18 J/m², against a bar of 0.45 and 1.44 for predicting no change", "least_change_taken_as_resolved": "1.45 J/m²"}, "contact potential": {"bar": "missed, with an error in a change of 0.41 eV, against a bar of 0.30 and 0.82 for predicting no change", "least_change_taken_as_resolved": "0.45 eV"}}}, "warnings": ["Nothing tests how far the two crystals would react in time, or whether this interface could be grown. Other faces, endings or oxygen contents can give very different values."], "caution": "Some of these results are doubtful; see the notes after them.", "substrate": {"formula": "ScTe", "space_group": "P6_3/mmc", "lattice_lengths_A": [4.122, 4.122, 13.718], "face": "(10-13)", "cells_in_the_ending": 1, "outer_planes_before_relaxing": "Sc, Te at 0.9 Å, Sc at 1.7 Å, ScTe₂ at 2.2 Å", "on_the_relaxed_bare_face": "each element's outermost atom lies at a depth of 0.0 Å for Te and 0.0 Å for Sc", "bare_work_function_eV": 3.05}, "film": {"formula": "CuAl", "space_group": "C2/m", "lattice_lengths_A": [11.932, 4.062, 6.834], "face": "(001)", "cells_in_the_ending": 1, "outer_planes_before_relaxing": "Cu₂, Al₂ at 1.4 Å, Al at 1.7 Å, Cu₂ at 3.0 Å", "on_the_relaxed_bare_face": "each element's outermost atom lies at a depth of 0.0 Å for Cu and 1.1 Å for Al", "note": "The lattice lengths are the unstrained crystal's, and the bare levels the strained film's.", "bare_work_function_eV": 4.46}, "fit": "3 cells of CuAl(001) on 1 of ScTe(10-13), with [010] along [1-210], in 71.7 Å² and 130 atoms; the film is strained by +1.5% and −2.8% in the plane and +0.9% along its normal", "values": {"work_of_separation_J_per_m2": 2.22, "shortest_distance_across_A": 2.51, "contact_potential_eV": 1.41}, "standard_errors": {"contact_potential_eV": 0.14, "shortest_distance_across_A": 0.04}, "definitions": {"work_of_separation_J_per_m2": "The energy to part the interface into two relaxed slabs, with the film still strained.", "shortest_distance_across_A": "The shortest distance between an atom of the substrate and one of the film.", "contact_potential_eV": "The film's work function less the substrate's, on the bare faces that join.", "standard_errors": "Rough allowances for tied endings, a field in a slab, charge in r²SCAN's bands or a semimetal's gap on the k-mesh. They aren't statistical, and leave out the method's own error."}, "search": ["the learned potential PET-MAD, with D3's dispersion, relaxed 126 placings of 9 pairs of endings, and has a work of separation of 2.30 J/m² for this one", "ScTe ends, before relaxing and in one cell of its face, in Sc, Te at 0.9 Å, Sc at 1.7 Å, ScTe₂ at 2.2 Å", "CuAl ends, before relaxing and in one cell of its face, in Cu₂, Al₂ at 1.4 Å, Al at 1.7 Å, Cu₂ at 3.0 Å"], "other_endings": ["in the same DFT with ScTe ending in Sc, ScTe₂ at 0.4 Å, ScTe at 0.7 Å, Sc at 1.1 Å, which ranks 0.01 J/m² behind: contact potential +1.14 eV and work of separation 2.22 J/m², with a bare work function of 3.32 eV for ScTe and Cu–Sc nearest across (its joined cell's furthest atom, of Sc, moved 1.70 Å; less sure, for a rearranged joined cell and the start of a reaction or of mixing)", "in the same DFT with ScTe ending in Sc, ScTe₂ at 0.4 Å, ScTe at 0.7 Å, Sc at 1.1 Å and CuAl ending in Cu₂, CuAl₂ at 1.3 Å, Cu₂ at 2.7 Å, which ranks 0.22 J/m² behind: contact potential +1.44 eV and work of separation 2.07 J/m², with a bare work function of 3.32 eV for ScTe, a bare work function of 4.77 eV for CuAl and Cu–Sc nearest across (its joined cell's furthest atom, of Sc, moved 0.44 Å)", "another pair of endings ties with the first, in this ranking or in the potential's alone, so its values could have come first"], "bonding": "shortest distance across 2.51 Å (Cu–Te, the film's atom first); contacts within 1.17 times their covalent radii and 0.7 Å of both atoms' shortest: Cu–Te 7.0 per nm² at 2.51–2.97 Å, Cu–Sc 19.5 per nm² at 2.68–3.26 Å, Al–Sc 16.7 per nm² at 2.84–3.11 Å", "structure": {"cell_A": [[4.122, 0.0, 0.0], [-2.061, 17.404, 0.0], [0.0, 0.0, 43.2]], "symbols": "Te Sc Te Sc Te Sc Te Sc Te Sc Te Sc Te Sc Te Sc Te Sc Te Sc Te Sc Te Sc Te Sc Te Sc Te Sc Te Sc Te Sc Te Sc Te Sc Te Sc Al Cu Al Cu Cu Al Al Al Cu Cu Al Cu Al Cu Cu Al Al Al Cu Cu Al Cu Al Cu Cu Al Al Al Cu Cu Al Cu Al Cu Cu Al Al Al Cu Cu Al Cu Al Cu Cu Al Al Al Cu Cu Al Cu Al Cu Cu Al Al Al Cu Cu Al Cu Al Cu Cu Al Al Al Cu Cu Al Cu Al Cu Cu Al Al Al Cu Cu Al Cu Al Cu Cu Al Al Al Cu Cu", "substrate_atoms": 40, "positions_from_the_learned_potential_A": [[-0.0, 10.6, 6.62], [2.06, 8.54, 7.05], [-0.0, 6.48, 6.6], [2.06, 4.47, 7.21], [-0.0, 2.36, 7.02], [-0.01, 13.29, 7.78], [-0.0, 16.1, 8.1], [2.06, 1.52, 8.97], [2.06, 12.65, 9.57], [-0.0, 10.49, 9.58], [2.06, 8.49, 9.8], [-0.0, 6.47, 9.59], [2.06, 4.38, 10.0], [2.06, 15.55, 10.11], [-0.0, 0.96, 11.03], [0.0, 3.77, 11.98], [0.0, 14.98, 12.29], [2.06, 12.84, 12.45], [-0.0, 10.81, 12.52], [2.06, 8.79, 12.59], [-0.0, 6.65, 12.75], [2.06, 0.46, 13.06], [2.06, 3.21, 13.93], [2.05, 6.03, 14.78], [-2.04, 17.32, 15.16], [0.04, 15.21, 15.23], [2.11, 13.18, 15.4], [0.04, 11.14, 15.26], [2.05, 8.95, 15.4], [-0.16, 2.65, 16.3], [-0.03, 5.44, 16.77], [-0.03, 8.26, 17.26], [1.89, 2.24, 18.39], [-1.61, 16.29, 20.23], [0.28, 15.31, 18.26], [2.26, 13.17, 18.54], [0.1, 11.14, 18.04], [2.59, 4.66, 20.19], [1.99, 7.65, 19.12], [0.68, 10.28, 20.58], [2.63, 3.1, 36.59], [0.57, 4.48, 36.6], [0.57, 0.02, 36.46], [0.57, 2.33, 35.42], [2.63, 0.83, 35.4], [0.58, 4.58, 34.07], [2.64, 2.61, 33.83], [0.58, 0.68, 33.6], [2.64, 4.43, 32.34], [0.58, 2.87, 32.33], [0.58, 16.76, 31.06], [0.58, 0.74, 31.04], [2.64, 2.13, 31.02], [2.64, 4.4, 29.75], [0.58, 2.84, 29.7], [0.58, 0.79, 28.42], [0.58, 4.65, 28.21], [2.64, 2.7, 27.99], [2.64, 0.65, 26.71], [-1.48, 16.5, 26.65], [0.57, 1.33, 25.35], [2.64, 2.73, 25.38], [0.59, 4.1, 25.38], [2.63, 0.64, 24.07], [-1.5, 16.48, 23.98], [2.62, 2.78, 22.67], [0.53, 0.86, 22.4], [0.58, 4.67, 22.36], [0.57, 2.74, 20.96], [2.6, 1.05, 20.89], [-1.49, 14.7, 36.59], [0.57, 16.08, 36.6], [0.57, 11.63, 36.46], [0.57, 13.94, 35.42], [2.63, 12.43, 35.4], [0.58, 16.18, 34.07], [-1.48, 14.21, 33.83], [0.58, 12.28, 33.6], [-1.49, 16.03, 32.34], [0.58, 14.48, 32.33], [2.64, 10.96, 31.06], [0.58, 12.35, 31.04], [-1.48, 13.74, 31.02], [-1.48, 16.0, 29.75], [0.58, 14.44, 29.7], [0.58, 12.4, 28.42], [0.58, 16.25, 28.21], [-1.48, 14.3, 27.99], [2.64, 12.26, 26.71], [0.58, 10.69, 26.65], [0.57, 13.01, 25.43], [-1.49, 14.41, 25.38], [0.57, 15.79, 25.32], [2.63, 12.32, 24.13], [0.58, 10.69, 24.1], [-1.52, 14.43, 22.68], [0.55, 12.5, 22.55], [0.51, 16.33, 22.3], [0.5, 14.24, 20.92], [2.58, 12.59, 21.12], [0.57, 8.9, 36.59], [2.63, 10.28, 36.6], [2.63, 5.83, 36.46], [2.63, 8.14, 35.42], [0.57, 6.63, 35.4], [2.64, 10.38, 34.07], [0.58, 8.41, 33.83], [2.64, 6.48, 33.6], [0.57, 10.23, 32.34], [2.64, 8.68, 32.33], [0.58, 5.15, 31.06], [2.64, 6.54, 31.04], [0.58, 7.94, 31.02], [0.58, 10.2, 29.75], [2.64, 8.64, 29.7], [2.64, 6.59, 28.42], [2.64, 10.45, 28.21], [0.58, 8.5, 27.99], [0.58, 6.45, 26.71], [2.64, 4.89, 26.65], [2.64, 7.16, 25.39], [0.58, 8.56, 25.42], [2.64, 9.96, 25.38], [0.59, 6.36, 24.17], [2.66, 4.78, 24.07], [0.65, 8.55, 22.94], [2.67, 6.55, 22.57], [2.68, 10.55, 22.55], [2.75, 8.54, 21.37], [0.6, 6.84, 21.21]], "relaxed_positions_A": [[-0.0, 10.6, 6.62], [2.06, 8.54, 7.05], [-0.0, 6.48, 6.6], [2.06, 4.47, 7.21], [-0.0, 2.36, 7.02], [-0.01, 13.29, 7.78], [-0.0, 16.1, 8.1], [2.06, 1.52, 8.97], [2.06, 12.65, 9.57], [-0.0, 10.49, 9.58], [2.06, 8.49, 9.8], [-0.0, 6.47, 9.59], [2.06, 4.38, 10.0], [2.06, 15.55, 10.11], [-0.0, 0.96, 11.03], [0.0, 3.77, 11.98], [0.0, 14.98, 12.29], [2.06, 12.84, 12.45], [0.0, 10.81, 12.52], [2.06, 8.79, 12.59], [0.0, 6.65, 12.75], [2.06, 0.46, 13.06], [2.06, 3.21, 13.93], [2.05, 6.01, 14.78], [-2.03, 17.28, 15.14], [0.06, 15.15, 15.25], [2.11, 13.14, 15.38], [0.04, 11.11, 15.28], [2.07, 8.93, 15.41], [-0.06, 2.67, 16.23], [-0.02, 5.45, 16.79], [-0.0, 8.26, 17.29], [1.96, 2.26, 18.39], [-1.61, 16.28, 20.24], [0.28, 15.33, 18.26], [2.26, 13.17, 18.46], [0.13, 11.15, 18.07], [2.6, 4.65, 20.18], [2.03, 7.7, 19.16], [0.64, 10.2, 20.59], [2.62, 3.09, 36.65], [0.55, 4.46, 36.65], [0.56, 0.01, 36.51], [0.56, 2.32, 35.47], [2.62, 0.82, 35.45], [0.56, 4.56, 34.13], [2.62, 2.59, 33.88], [0.56, 0.66, 33.65], [2.62, 4.42, 32.39], [0.56, 2.86, 32.38], [0.56, 16.74, 31.11], [0.56, 0.73, 31.09], [2.62, 2.12, 31.07], [2.62, 4.39, 29.81], [0.56, 2.82, 29.75], [0.56, 0.78, 28.47], [0.56, 4.63, 28.26], [2.62, 2.68, 28.05], [2.62, 0.64, 26.76], [-1.5, 16.48, 26.71], [0.56, 1.29, 25.39], [2.62, 2.71, 25.44], [0.57, 4.08, 25.44], [2.61, 0.63, 24.1], [-1.52, 16.44, 23.98], [2.62, 2.76, 22.64], [0.52, 0.86, 22.42], [0.58, 4.66, 22.39], [0.57, 2.74, 20.97], [2.57, 1.03, 20.85], [-1.51, 14.69, 36.65], [0.55, 16.06, 36.65], [0.56, 11.61, 36.51], [0.56, 13.92, 35.47], [2.62, 12.42, 35.45], [0.56, 16.16, 34.13], [-1.5, 14.2, 33.88], [0.56, 12.26, 33.65], [-1.5, 16.02, 32.39], [0.56, 14.46, 32.38], [2.62, 10.94, 31.11], [0.56, 12.33, 31.09], [-1.5, 13.72, 31.07], [-1.5, 15.99, 29.81], [0.56, 14.43, 29.75], [0.56, 12.38, 28.47], [0.56, 16.24, 28.26], [-1.5, 14.29, 28.05], [2.62, 12.24, 26.76], [0.56, 10.68, 26.71], [0.55, 12.98, 25.45], [-1.51, 14.4, 25.43], [0.55, 15.78, 25.35], [2.61, 12.32, 24.14], [0.57, 10.67, 24.12], [-1.54, 14.41, 22.65], [0.54, 12.45, 22.53], [0.5, 16.34, 22.31], [0.51, 14.26, 20.95], [2.57, 12.56, 21.06], [0.56, 8.89, 36.65], [2.61, 10.26, 36.65], [2.62, 5.81, 36.51], [2.62, 8.12, 35.47], [0.56, 6.62, 35.45], [2.62, 10.36, 34.13], [0.56, 8.4, 33.88], [2.62, 6.46, 33.65], [0.56, 10.22, 32.39], [2.62, 8.66, 32.38], [0.56, 5.14, 31.11], [2.62, 6.53, 31.09], [0.56, 7.92, 31.07], [0.56, 10.19, 29.81], [2.62, 8.63, 29.75], [2.62, 6.58, 28.47], [2.62, 10.44, 28.26], [0.56, 8.48, 28.05], [0.56, 6.44, 26.76], [2.62, 4.88, 26.71], [2.63, 7.13, 25.44], [0.56, 8.54, 25.47], [2.62, 9.96, 25.41], [0.57, 6.33, 24.24], [2.64, 4.73, 24.11], [0.62, 8.51, 22.97], [2.66, 6.51, 22.62], [2.66, 10.54, 22.57], [2.72, 8.51, 21.43], [0.59, 6.8, 21.2]], "largest_force_eV_per_A": 0.016}, "notes_on_the_results": {"warnings": ["The joined cell has rearranged, moving an atom of Sc in ScTe by 2.4 Å, and another search could end elsewhere.", "The crystals have begun to react or mix, and the values include that. These atoms have lost at least half of their shortest bonds to their own crystal, and are bonded to the other: 1 Sc of ScTe (from Te to Al) and 1 Sc of ScTe (from Te to Cu)."]}, "run_times": ["structure search with the learned potential PET-MAD and D3 (130 atoms): 449 s on 16 vCPUs (AMD EPYC).", "r²SCAN+rVV10 relaxation of a slab in our DFT code, 7 runs (40 to 130 atoms): 43 to 757 s each on 16 vCPUs (AMD EPYC, Intel Xeon).", "r²SCAN+rVV10 single point of a slab in our DFT code, 7 runs (40 to 130 atoms): 33 to 572 s each on 16 vCPUs (AMD EPYC, Intel Xeon)."]}